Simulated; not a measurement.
{"material": "amorphous Zn₃₉Sn₃₁Mg₃₀ oxide", "family": "amorphous oxide semiconductors", "design": {"base": "Zn", "second": "Mg", "second_percent": 30, "third": "Sn", "third_percent": 31, "fourth": null, "fourth_percent": 0}, "nominal_atomic_percent": {"Mg": 12.99, "O": 56.71, "Sn": 13.42, "Zn": 16.88}, "method": "One cell of this glass, which learned potentials quenched from the melt and DFT then relaxed. One cell's values scatter about the glass's. Springs kept the hot anions from pairing. So fast a quench leaves more disorder than a real glass has, and the composition may really crystallise or unmix. VASP then calculated the cells in r²SCAN+rVV10 at one k-point, without spin. A cell counts as relaxed if no force is over 0.15 eV/Å. A learned potential proposes how the ions follow a strain or a field, and directions in which it slides are pinned. That can leave one cell's modulus a fifth too high. The moduli are Voigt's averages, an upper bound. Neighbours are counted within 1.32 times the cation's usual distance to its three nearest anions, and their means are over the cations. The mean bond length averages each kind of bond's median. The formation energy is from the elements' crystals and molecules, whose runs had their own cutoff and k-meshes, with no correction. The electrons' responses are plain r²SCAN's. ε∞ is from our DFT code, by perturbation theory on a 3×3×3 mesh, with the cells as VASP had relaxed them. The ions' part of κ is VASP's, with Born charges from a finite field at one k-point. The spectrum is VASP's, of independent electrons on a 3×3×3 mesh, with the empty bands raised by HSE06's shift. Tauc's line is fitted where α is 30,000 to 200,000 per cm, and no gap is given where it ends well below the cells' lowest transitions. The index is at 633 nm, from our DFT code's ε∞, with that spectrum's dispersion.", "check_against_measurements": {"summary": "Against measurements on dense films and bulk glasses of oxides and oxynitrides, this method's mean error, and its root-mean-square error in a change, were: density 1% low and 5% (45 cases); Young's modulus 18% low and 21% (29 cases); index 1% high and 3% (34 cases); dielectric constant κ 3% low and 37% (76 cases); Tauc gap 13% low and 23% (31 cases, and 1 with no value). Over amorphous materials of all sorts, they were 1% high and 2% for 50 bond lengths, and 1% high and 13% for 53 coordination numbers. No formation energy or thermal conductivity was compared. Those cases had ε∞ from VASP's finite field at one k-point, so the index and κ with our DFT code's ε∞ haven't been compared with measurements.", "properties": {"density": {"bar": "met", "least_change_taken_as_resolved": "12%"}, "Young's modulus": {"bar": "missed, with an error in a change of 21% (23% among films), against a bar of 11% and 64% for predicting no change", "least_change_taken_as_resolved": "26%"}, "refractive index": {"bar": "missed, with an error in a change of 4.1% among films, against a bar of 3.5% and 19% for predicting no change", "least_change_taken_as_resolved": "7%"}, "dielectric constant κ": {"bar": "missed, with an error in a change of 37% (45% among films), against a bar of 15% and 90% for predicting no change", "least_change_taken_as_resolved": "57%"}, "mean bond length": {"bar": "missed, with an error in a change of 2.7% among films, against a bar of 2% and 22% for predicting no change", "least_change_taken_as_resolved": "4%"}, "mean coordination number": {"bar": "missed, with an error in a change of 13% (15% among films), against a bar of 10% and 69% for predicting no change", "least_change_taken_as_resolved": "17%"}}}, "atoms_in_the_cell": {"Mg": 13, "O": 56, "Sn": 13, "Zn": 17}, "density_g_per_cm3": 5.255, "youngs_modulus_gpa": 123.019, "mean_coordination": 4.93, "mean_bond_length_angstrom": 2.03, "formation_energy_ev_per_atom": -1.998, "static_dielectric_constant": 11.315, "refractive_index": 1.966, "bulk_modulus_gpa": 107.118, "shear_modulus_gpa": 47.004, "electronic_dielectric_constant": 3.718, "hse06_gap_between_levels_at_gamma_ev": 2.946, "failures": [], "structure_from_the_learned_potential": {"cubic_cell_side_angstrom": 10.703, "positions_angstrom": {"Mg": [[8.583, 4.915, 2.491], [0.655, 1.102, 10.245], [10.037, 5.28, 0.138], [3.188, 1.308, 5.234], [2.902, 2.745, 2.071], [8.741, 10.559, 1.8], [4.511, 6.349, 7.501], [8.496, 2.312, 10.313], [1.288, 5.472, 2.88], [5.559, 3.509, 4.969], [5.848, 8.431, 2.024], [0.245, 6.786, 6.171], [2.934, 8.935, 6.668]], "O": [[3.669, 7.475, 5.545], [1.423, 7.831, 7.318], [7.124, 8.127, 9.268], [2.355, 1.086, 3.435], [5.021, 1.689, 5.268], [4.833, 9.711, 3.468], [5.071, 9.806, 6.234], [4.132, 9.132, 0.918], [1.854, 9.172, 3.184], [8.322, 5.28, 7.561], [1.815, 10.361, 0.594], [4.984, 4.716, 6.371], [0.084, 2.368, 8.565], [4.52, 3.607, 3.335], [9.342, 7.796, 6.928], [3.067, 5.241, 8.476], [5.753, 5.44, 8.917], [10.163, 9.14, 4.593], [1.951, 7.825, 10.315], [3.945, 8.343, 8.383], [9.852, 8.542, 9.615], [7.806, 2.674, 8.465], [7.102, 9.657, 1.1], [10.155, 0.825, 2.79], [5.186, 6.755, 0.875], [9.354, 3.575, 0.866], [8.575, 6.32, 3.987], [1.973, 10.526, 5.87], [3.014, 6.269, 2.475], [6.641, 1.882, 0.201], [10.614, 4.803, 6.16], [0.0, 1.609, 5.305], [6.99, 1.419, 3.123], [4.767, 10.581, 9.402], [5.678, 6.93, 3.415], [7.178, 9.113, 4.544], [4.279, 3.922, 0.898], [4.336, 1.216, 1.564], [7.394, 3.629, 5.667], [10.399, 5.979, 1.912], [9.429, 3.515, 3.619], [9.775, 8.841, 1.826], [1.338, 2.44, 0.838], [9.406, 0.6, 0.005], [7.17, 10.643, 8.476], [4.975, 2.95, 8.374], [1.655, 10.663, 8.689], [6.136, 7.428, 6.882], [9.948, 10.616, 7.27], [6.728, 4.428, 2.138], [7.894, 0.667, 5.646], [2.228, 2.586, 6.398], [1.438, 3.628, 3.251], [8.349, 6.051, 10.442], [10.632, 5.728, 9.034], [0.824, 6.739, 4.291]], "Sn": [[0.867, 1.156, 7.145], [5.561, 8.005, 5.076], [9.945, 7.552, 3.277], [3.204, 10.356, 2.262], [6.16, 0.223, 4.641], [10.613, 2.687, 2.183], [8.823, 6.94, 8.69], [5.855, 2.612, 1.884], [4.91, 5.381, 2.349], [6.628, 4.136, 7.608], [3.026, 9.599, 9.798], [0.69, 10.667, 4.163], [5.84, 9.147, 8.058]], "Zn": [[8.701, 5.126, 5.516], [3.299, 7.256, 0.817], [0.748, 3.461, 5.082], [5.696, 0.056, 0.472], [0.375, 8.793, 0.453], [8.727, 9.422, 5.868], [3.477, 3.718, 7.262], [1.694, 6.531, 8.774], [8.422, 1.117, 7.482], [8.271, 9.743, 10.013], [5.967, 1.486, 8.986], [10.225, 4.12, 7.947], [6.538, 6.478, 10.318], [2.578, 7.58, 4.014], [4.328, 4.334, 9.755], [8.525, 2.182, 4.631], [0.102, 9.058, 7.997]]}}, "structure_relaxed_by_dft": {"cubic_cell_side_angstrom": 10.691, "positions_angstrom": {"Mg": [[8.572, 4.907, 2.465], [0.648, 1.113, 10.235], [10.033, 5.272, 0.137], [3.188, 1.3, 5.22], [2.895, 2.745, 2.066], [8.72, 10.549, 1.815], [4.508, 6.347, 7.498], [8.474, 2.31, 10.309], [1.286, 5.47, 2.887], [5.553, 3.502, 4.966], [5.826, 8.42, 2.011], [0.249, 6.77, 6.171], [2.942, 8.926, 6.654]], "O": [[3.677, 7.458, 5.544], [1.434, 7.822, 7.3], [7.111, 8.114, 9.26], [2.344, 1.087, 3.429], [5.021, 1.682, 5.257], [4.827, 9.704, 3.456], [5.073, 9.792, 6.226], [4.127, 9.124, 0.907], [1.848, 9.158, 3.175], [8.319, 5.276, 7.55], [1.808, 10.357, 0.592], [4.981, 4.727, 6.35], [0.083, 2.367, 8.554], [4.509, 3.594, 3.337], [9.338, 7.786, 6.921], [3.071, 5.234, 8.465], [5.755, 5.434, 8.907], [10.144, 9.134, 4.592], [1.944, 7.82, 10.299], [3.949, 8.33, 8.373], [9.839, 8.536, 9.603], [7.808, 2.676, 8.46], [7.094, 9.641, 1.1], [10.134, 0.826, 2.798], [5.167, 6.743, 0.877], [9.338, 3.574, 0.867], [8.551, 6.308, 3.967], [1.973, 10.511, 5.861], [3.01, 6.263, 2.48], [6.624, 1.88, 0.196], [10.6, 4.794, 6.155], [10.683, 1.607, 5.306], [6.991, 1.407, 3.112], [4.756, 10.576, 9.384], [5.675, 6.917, 3.405], [7.178, 9.093, 4.527], [4.263, 3.922, 0.899], [4.322, 1.218, 1.556], [7.389, 3.613, 5.659], [10.397, 5.977, 1.907], [9.414, 3.521, 3.617], [9.757, 8.84, 1.83], [1.334, 2.448, 0.831], [9.391, 0.607, 0.023], [7.166, 10.633, 8.464], [4.972, 2.954, 8.353], [1.659, 10.662, 8.679], [6.147, 7.416, 6.88], [9.942, 10.604, 7.268], [6.716, 4.416, 2.137], [7.881, 0.659, 5.647], [2.231, 2.575, 6.385], [1.441, 3.623, 3.246], [8.339, 6.043, 10.446], [10.61, 5.725, 9.019], [0.82, 6.734, 4.297]], "Sn": [[0.87, 1.156, 7.139], [5.572, 7.979, 5.07], [9.93, 7.547, 3.277], [3.196, 10.346, 2.256], [6.16, 0.214, 4.63], [10.597, 2.683, 2.182], [8.803, 6.935, 8.685], [5.842, 2.602, 1.884], [4.899, 5.368, 2.35], [6.626, 4.136, 7.592], [3.02, 9.588, 9.782], [0.686, 10.65, 4.161], [5.839, 9.141, 8.047]], "Zn": [[8.696, 5.102, 5.484], [3.282, 7.241, 0.816], [0.75, 3.461, 5.075], [5.682, 0.05, 0.471], [0.369, 8.792, 0.457], [8.713, 9.409, 5.874], [3.47, 3.717, 7.24], [1.691, 6.519, 8.765], [8.422, 1.12, 7.478], [8.263, 9.733, 10.011], [5.959, 1.487, 8.964], [10.179, 4.109, 7.942], [6.526, 6.473, 10.318], [2.579, 7.569, 4.016], [4.328, 4.334, 9.75], [8.539, 2.161, 4.622], [0.101, 9.04, 7.981]]}}, "run_times": ["r²SCAN response to a field in our DFT code, 4 runs (99 to 102 atoms): 25 to 27 s each on one H100."]}